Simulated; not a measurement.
{"formula": "Ba3GaO4F", "space_group": "I4/mcm", "property": "lattice thermal conductivity", "of": {"temperature_K": 600}, "method": {"name": "the phonons' Boltzmann equation with three-phonon, four-phonon and isotope scattering, and wave-like tunnelling between branches, on forces from r²SCAN", "program": "The DFT code, phono3py 4.13 and FourPhonon 1.3, with our own scripts for the force constants", "known_error": "In our tests near 300 K, some in PBEsol, crystals that were too anharmonic for this method or had imaginary modes came out at 0.3 to 4 times the measured value."}, "notes": ["The crystal is taken as perfectly ordered, and any mixing of its elements on one kind of site, as in a solid solution, would usually lower the conductivity, and greatly if their masses differ widely.", "An element's sites are numbered in the order in which the structure lists them.", "Wavevectors q are in the reciprocal axes of the conventional cell.", "The remaining notes are on the crystal's structure and ground state.", "The gap in r²SCAN is typically 20 to 30% too narrow, by our tests."], "caution": "Some of these results are doubtful; see the notes after them.", "values": {"conductivity_W_per_m_K": null}, "structure": {"cell": {"a": 7.231, "c": 11.728}, "sites": [["Ba", "4a", 0, 0, 0.25], ["Ba", "8h", 0.1687, 0.6687, 0], ["Ga", "4b", 0, 0.5, 0.25], ["O", "16l", 0.1413, 0.6413, 0.351], ["F", "4c", 0, 0, 0]], "relaxed_in": "r²SCAN", "starting_structure": "a guess, made by putting other elements into another crystal's structure, and relaxing or resizing it with learned potentials"}, "ground_state": {"method": "r²SCAN", "program": "dft", "energy_above_hull_meV_per_atom": 0, "magnetic_order": "none"}, "notes_on_the_results": {"notes": ["The conductivity isn't settled, since at 600 K the calculated widths of its phonons are on average 21.9% of their frequencies, counting none as over 100%, and we trust this perturbation theory only up to 8%. Without four-phonon scattering, whose calculated rates are unsure once they are so high, the mean width would be 8.8%. The fitted force constants give no imaginary phonon.", "The solution itself came to 0.70 W/(m K), as a mean over directions. That and the figures below may be far off, and count as no values. In our tests, crystals that were too anharmonic mostly came out at 0.4 to 0.9 times their measured conductivities, but CuI at 4 times. The force constants were fitted to the forces in 66 randomly displaced supercells, with Born charges found by perturbation theory with r²SCAN.", "By direction, the solution came to 0.69 W/(m K) in the plane of a and b, and 0.71 along c.", "The heat capacity is 2.34 MJ/(m³ K). In displacements as large as classical thermal motion's, the cubic forces are 26% of the harmonic ones. The strongest bonds set that figure, which says little of a loosely held atom. Over all the modes, most of which carry little heat, the phonons' widths are on average 21.9% of their frequencies, and would be 8.8% without four-phonon scattering. Four-phonon collisions make 47% of the scattering of those that carry the heat.", "Half of the heat is carried by phonons below 101 cm⁻¹, and nine tenths below 350, in a spectrum that reaches 651 and whose widest gap runs from 391 to 538. Half is carried by free paths of over 0.43 nm, in modes that hold 5.7% of the heat capacity. Half is carried by phonons that are faster than 1.9 km/s, and half by those that live longer than 0.28 ps. These medians follow whichever modes still carry the heat, so more scattering can raise them.", "By frequency, in steps of 50 cm⁻¹ from zero, the shares of the heat are 33, 16, 11, 7, 6, 8, 9 and 6%, with 4% above 400. By branch, counted from the lowest at each wavevector, the first 6 carry 14, 14, 3, 2, 4 and 2%, and the other 48 together 60%.", "These are the 8 modes with the largest shares of the heat on this mesh of 490 wavevectors, each with its number of equivalent wavevectors, its frequency, speed and lifetime, and their joint share: branch 1 at q = (1/7, 0, 0), ×4, 18 cm⁻¹, 2.6 km/s, 5.6 ps, 3.6%; branch 2 at q = (1/7, 0, 0), ×4, 18 cm⁻¹, 2.7 km/s, 4.7 ps, 3.2%; branch 2 at q = (1/7, 0, 1/5), ×8, 23 cm⁻¹, 2.5 km/s, 3.3 ps, 3.1%; branch 1 at q = (1/7, 0, 1/5), ×8, 20 cm⁻¹, 2.2 km/s, 4.2 ps, 3.0%; branch 2 at q = (1/7, 1/7, 1/5), ×8, 28 cm⁻¹, 2.3 km/s, 3.0 ps, 2.2%; branch 2 at q = (0, 0, 1/5), ×2, 16 cm⁻¹, 2.7 km/s, 6.5 ps, 1.8%; branch 1 at q = (0, 0, 1/5), ×2, 16 cm⁻¹, 2.7 km/s, 6.5 ps, 1.8%; branch 3 at q = (1/7, 0, 0), ×4, 28 cm⁻¹, 4.1 km/s, 1.0 ps, 1.6%. The modes nearest Γ also stand for the longer waves that the mesh misses, so their shares, and those of the lowest frequencies, depend on the mesh. The four-phonon rates are sampled at random, so the lifetime and share of a mode that is scattered mostly that way can be far off.", "It would be 39% higher without four-phonon scattering, the same with one isotope of each element, and the same by relaxation times. Tunnelling between modes gives 67% of it, or 0.47 W/(m K), which is left out of the shares of the heat above. Our own correction for the longest sound waves, which phono3py's mesh samples poorly, gives 3% of the conductivity. In grains of 100 nm, whose walls scatter every phonon, it is 0.69 W/(m K), or 99% as much. That includes 0.47 W/(m K) of tunnelling, which was calculated again with the walls' scattering added to the modes' widths. Of the heat in those grains, tunnelling aside, half is carried below 108 cm⁻¹ and nine tenths below 352, and the lowest three branches carry 29%. With tunnelling, the conductivity within such a grain is 0.68 W/(m K) along a, 0.68 along b and 0.70 along c. Tunnelling isn't calculated again for the mean values without four-phonon scattering and with one isotope of each element, but is held at 0.47 W/(m K).", "By the fitted force constants, the lowest optical mode at Γ is 38 cm⁻¹, with 95% of its kinetic energy on Ba (64% on Ba1 and 31% on Ba2); and the lowest mode of the waves that double the cell, at the zone-boundary point q = (0, 0, 1), is 36 cm⁻¹, with 46% of its kinetic energy on O, 31% on F and 22% on Ba (22% on Ba1). Under 40 cm⁻¹ the fit can be off by tens of cm⁻¹, and can hide a weak instability. A mode can be low because its atoms are heavy, so these shares needn't show which atom is held most loosely.", "At 600 K its phonons are strongly damped. Heat then also shifts their frequencies, which is left out, and can change the value by a third or more.", "A separate calculation of its harmonic spectrum, by frozen waves, found no imaginary mode at its own wavevectors."]}, "run_times": {"this_property": ["Drawing of randomly displaced supercells: 2 s on 4 vCPUs (AMD EPYC).", "r²SCAN single point, 42 runs: from 8 s (90 atoms, 2 k-points) to 25 s (54 atoms, 18 k-points) on 16 vCPUs (AMD EPYC), summing to 9.1 min.", "r²SCAN single point, 28 runs: from 14 s (54 atoms, 4 k-points) to 22 s (72 atoms, 2 k-points) on 4 vCPUs (AMD EPYC), summing to 8.7 min.", "r²SCAN DFPT permittivity and Born charges with their ground state (18 atoms, 32 k-points, further k-points of its own for the field's response): 11 s on 16 vCPUs (AMD EPYC).", "phono3py and FourPhonon, phonon Boltzmann transport with three-phonon scattering and randomly sampled four-phonon processes, after a fit of force constants to given forces (18 atoms, 490 three-phonon q-points): 3.6 min on 16 vCPUs (AMD EPYC).", "Together these used 4.0 vCPU-hours."]}}